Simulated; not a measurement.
{"formula": "Mn3Ni3Sn2", "space_group": "R3m", "property": "Bader charges", "method": {"name": "r²SCAN, with Bader's analysis of the density", "program": "our DFT code", "known_error": "In our tests on over 100 crystals, our DFT code's and VASP's mean charges of an element differed by 0.01 e in the median, and by about 0.3 e at most, in perchlorates, where our DFT code's match a calculation with all the electrons."}, "notes": ["Sites are numbered by element in the order of the structure's list, and are given only where an element's atoms differ by 0.05 e or more.", "A Bader charge is not an oxidation state: in a salt it's usually smaller, and in an alloy it also counts how the atoms share the space.", "Our own script averages the atoms' charges, and gives any maximum of the density on a bond between two like atoms of a non-metal or metalloid to those atoms.", "Electrons between the atoms, as in an electride, count as an atom's unless the density has a maximum there.", "The values leave out spin–orbit coupling.", "The remaining notes are on the crystal's structure and ground state.", "r²SCAN can give a metal moments that are too large, or that the real one lacks, and can choose the wrong order.", "r²SCAN's large moments on Mn made several metals' volumes over 5% too large in our tests."], "values": {"mean_charges_e": {"Mn": 0.5, "Ni": -0.49, "Sn": -0.01}, "charges_of_unlike_sites_e": {"Mn1": 0.65, "Mn2": 0.34, "Mn3": 0.52, "Sn1": 0.07, "Sn2": -0.09}, "mean_basin_volumes_Å3": {"Mn": 12.2, "Ni": 13.6, "Sn": 18.2}}, "structure": {"cell": {"a": 4.32, "c": 21.105}, "sites": [["Mn", "3a", 0, 0, 0], ["Mn", "3a", 0, 0, 0.1299], ["Mn", "3a", 0, 0, 0.5059], ["Ni", "3a", 0, 0, 0.383], ["Ni", "3a", 0, 0, 0.624], ["Ni", "3a", 0, 0, 0.8745], ["Sn", "3a", 0, 0, 0.2579], ["Sn", "3a", 0, 0, 0.7474]], "relaxed_in": "r²SCAN", "starting_structure": "a calculated one from the Alexandria database"}, "ground_state": {"method": "r²SCAN", "program": "our DFT code", "energy_above_hull_meV_per_atom": 45, "magnetic_order": "antiferromagnetic"}, "run_times": {"this_property": ["Our DFT code, r²SCAN single point with Bader charges (16 atoms, 432 k-points, spin-polarised): 53 s on 16 vCPUs (AMD EPYC)."]}}